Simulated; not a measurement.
{"formula": "HgAu2S2", "space_group": "C2/m", "property": "one free layer's structure and bands, and the energy to peel it off the crystal", "method": {"name": "r²SCAN+rVV10, with HSE06 for the gap that is marked so", "program": "dft", "known_error": "In our tests its exfoliation energies lay within the wide scatter of measurements for three crystals and 35% under the one measurement for a fourth, the gaps of 11 monolayers were on average a fifth narrower than tunnelling spectra give on a substrate (which itself narrows them), and the ionisation energies of three dichalcogenides were within 0.15 eV of the usual values on a substrate, so that with the narrow gaps their affinities came out 0.4 to 0.6 eV too large, while wide-gap BN's ionisation energy was 1.5 eV too small. Those tests were all without HSE06."}, "notes": ["Energies are for each Å² that the layer has in the crystal.", "Here k is in the reciprocal vectors of the layer's cell.", "The layer's other figures leave out spin–orbit coupling.", "The shortest contact between the crystal's layers is S–S.", "The layer was relaxed with about 14 Å of vacuum between its images, keeping its symmetry, and wasn't tested for distortions or unstable vibrations. Its cell is converged to about 0.3% by its stress, with any steps made between relaxations in fixed cells.", "The space group and the ground state are the bulk crystal's, as are the sizes of the errors in the later notes, though their warnings about the method hold for the layer too.", "The remaining notes are on the crystal's structure and ground state.", "The gap in r²SCAN+rVV10 is typically 20 to 30% too narrow, by our tests.", "With spin–orbit coupling a gap in r²SCAN+rVV10 is usually too narrow, so it needn't be nearer the real one than the gap without."], "caution": "Some of these results are doubtful; see the notes after them.", "structure": {"free_layer": {"layer_group_in_its_standard_setting": "c2/m11", "cell": {"a": 6.404, "b": 6.464, "gamma": 119.69}, "columns": ["element", "x", "y", "height_Å"], "atoms": [["Hg", 0.0, 0.0, 0.0], ["Au", 0.0, 0.5, 0.0], ["Au", 0.5, 0.5, 0.0], ["S", 0.8306, 0.6613, -1.399], ["S", 0.1694, 0.3387, 1.399]], "relaxed_in": "r²SCAN+rVV10"}, "bulk_crystal": {"cell": {"a": 6.858, "b": 6.769, "c": 5.148, "beta": 92.18}, "sites": [["Hg", "2a", 0, 0, 0], ["Au", "4f", 0.25, 0.25, 0.5], ["S", "4i", 0.3041, 0, 0.7978]], "relaxed_in": "r²SCAN+rVV10", "starting_structure": "a calculated one from the Open Quantum Materials Database"}}, "values": {"exfoliation_energy_meV_per_Å2": 28.2, "exfoliation_energy_meV_per_atom": 240, "layer_band_gap_eV": 3.11, "layer_gap_is_direct": false, "layer_least_direct_gap_eV": 3.25, "layer_valence_top_at": "Γ", "layer_conduction_bottom_at": "k = (0, 0.5)", "layer_band_gap_hse06_eV": 3.84, "layer_band_gap_with_spin_orbit_eV": 2.98, "layer_ionisation_energy_eV": 5.97, "layer_electron_affinity_eV": 2.86, "layer_magnetic_order": "none", "layer_thickness_between_outermost_nuclei_Å": 2.8, "layer_strain_when_freed_percent": {"least": -10.8, "greatest": -5.4}, "layer_spacing_in_the_crystal_Å": 2.8, "shortest_contact_between_layers_Å": 3.43}, "ground_state": {"method": "r²SCAN+rVV10", "program": "dft", "energy_above_hull_meV_per_atom": 0, "magnetic_order": "none"}, "notes_on_the_results": {"notes": ["Where the edges lie is less sure than the gap, since other valleys may come close.", "In HSE06, by the DFT code, at the same positions and without spin–orbit coupling, the layer's gap is 3.84 eV, direct or nearly so. The crystal's gap in HSE06 is 2.07 eV.", "In the DFT code's r²SCAN+rVV10, the layer's gap is 2.98 eV with spin–orbit coupling and 3.11 eV without."]}, "run_times": {"this_property": ["r²SCAN+rVV10 single point, 10 runs (5 atoms): from 5 s to 13 s (both of those: 160 k-points) on 4 vCPUs (AMD EPYC), summing to 89 s.", "r²SCAN+rVV10 relaxation in a fixed cell, 9 runs (5 atoms, 16 k-points, cell with vacuum, 4 steps): 7 to 14 s each on 4 vCPUs (AMD EPYC), summing to 91 s.", "r²SCAN+rVV10 single point with band energies, 2 runs (5 atoms, 16 k-points, bands at 64 k-points, cell with vacuum): 9 to 12 s each on 16 vCPUs (AMD EPYC).", "r²SCAN+rVV10 single point with band energies, 2 runs (5 atoms, 16 k-points, bands at 20 k-points, cell with vacuum): 9 to 14 s each on 4 vCPUs (AMD EPYC).", "HSE06 single point with band energies, 2 runs (5 atoms, bands at 3 k-points): 14 s (9 k-points, cell with vacuum) and 14 s (147 k-points) on 16 vCPUs (AMD EPYC).", "r²SCAN+rVV10+SOC single point with band energies, 2 runs (5 atoms, 9 k-points, cell with vacuum): 7 s (with a search for the band edges over many further k-points) and 10 s (bands at 12 k-points) on 16 vCPUs (AMD EPYC).", "Together these used 31 vCPU-minutes."]}}